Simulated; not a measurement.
{"formula": "Ag3VSe3S", "space_group": "R3m", "property": "self-trapping of a carrier as a small polaron", "of": {"carrier": "hole"}, "method": {"name": "r²SCAN+rVV10 supercell at one k-point, searched from several distortions in PBEsol, with the carrier's self-interaction avoided by taking its energy from an orbital of the distorted, neutral cell and its forces from a run with a twentieth of it, and corrected for the cell's size", "program": "VASP 6.6.1, with our DFT code for the permittivities, and pydefect 0.10.1 for the correction", "known_error": "In 34 cases in oxides and halides, of which only three were free holes, it agreed with measurement on whether a carrier traps itself."}, "notes": ["The remaining notes are on the crystal's structure and ground state.", "r²SCAN+rVV10 puts Cu's and Ag's filled d levels too high, so such a compound's gap is typically 0.6 to 1.1 eV too narrow, and can close."], "caution": "Some of these results are doubtful; see the notes after them.", "structure": {"cell": {"a": 8.378, "c": 10.852}, "sites": [["Ag", "9b", 0.1674, 0.8326, 0], ["V", "3a", 0, 0, 0.1655], ["Se", "9b", 0.1562, 0.8438, 0.2374], ["S", "3a", 0, 0, 0.9614]], "relaxed_in": "r²SCAN+rVV10", "starting_structure": "a calculated one from the Open Quantum Materials Database"}, "values": {"trapping_energy_eV": null}, "ground_state": {"method": "r²SCAN+rVV10", "program": "our DFT code", "energy_above_hull_meV_per_atom": 92, "magnetic_order": "none"}, "notes_on_the_results": {"notes": ["The supercell has 48 atoms, and its images lie 10.3 Å apart. In that cell, at one mean-value k-point, away from Γ, VASP relaxed five starting distortions with PBEsol. In r²SCAN+rVV10, at that k-point, the undistorted cell's highest filled orbital is 45% on Ag, 44% on Se and 11% on S, counting only what lies within spheres about the atoms. The hole's level is the energy of the highest filled orbital of the distorted, neutral cell.", "Self-trapping energy: not settled, since from one starting structure its level reached the other band edge, which a semilocal gap puts too near, and the method can't follow it there.", "No starting structure that finished left the hole localised."]}, "run_times": {"this_property": ["Our DFT code, r²SCAN single point, 2 runs (8 atoms): 10 s (54 k-points) and 15 s (196 k-points) on 4 vCPUs (AMD EPYC).", "Our DFT code, r²SCAN single point with band energies, 3 runs (8 atoms, 108 k-points): from 9 s (bands at 8 k-points) to 44 s (bands at 26 k-points) on 4 vCPUs, summing to 85 s.", "Our DFT code, r²SCAN DFPT Γ-point phonons, permittivity and Born charges with their ground state (8 atoms, 108 k-points, further k-points of its own for the field's response): 53 s on 16 vCPUs (Intel Xeon)."]}}